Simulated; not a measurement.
{"formula": "TiS3", "space_group": "Cmcm", "property": "spin–orbit splittings at the band edges", "method": {"name": "r²SCAN with spin–orbit coupling", "program": "dft", "known_error": "In our tests on 11 semiconductors with no atom heavier than tellurium, r²SCAN's split-off energies were typically 5% under the measured ones (in Carrier and Wei, arXiv:cond-mat/0403409), while its gaps are usually too narrow, and its spin splittings have had only one test against measurement (Sakano et al., arXiv:1205.3005)."}, "notes": ["The bands, and so the gap, were made self-consistent with spin–orbit coupling, with no atom moved.", "The crystal has an inversion, which with time reversal keeps every level twofold, so no band's spins are split.", "Coordinates of k are in the reciprocal axes of the conventional cell."], "caution": "The crystal's structure or ground state is in some doubt; see the notes after the results.", "values": {"r²SCAN_gap_without_the_coupling_eV": 0.41, "r²SCAN_gap_with_the_coupling_eV": 0.41, "valence_top_at": "zone-boundary point k = (0, 1, 0)", "conduction_bottom_at": "zone-boundary point k = (0, 1, 0)", "valence_spin_splitting_meV": 0, "valence_spin_splitting_coefficient_α_eV_Å": 0, "conduction_spin_splitting_meV": 0, "conduction_spin_splitting_coefficient_α_eV_Å": 0}, "measured": ["Measured on TiS3 (P21/m): band gap 1.3 eV.", "Measured on TiS3 (P21/m): band gap 1.0 eV."], "structure": {"cell": {"a": 4.993, "b": 17.749, "c": 3.404}, "sites": [["Ti", "4c", 0, 0.175, 0.25], ["S", "4c", 0, 0.7253, 0.25], ["S", "8g", 0.204, 0.9095, 0.25]], "relaxed_in": "r²SCAN+rVV10", "starting_structure": "a calculated one from the Alexandria database"}, "ground_state": {"method": "r²SCAN+rVV10", "program": "dft", "energy_above_hull_meV_per_atom": 6, "magnetic_order": "none"}, "notes_on_the_results": {"notes": ["Without the coupling, neither edge is a threefold level that lies clear of the other bands, so no split-off energy is given.", "The remaining notes are on the crystal's structure and ground state.", "The crystal lies 6 meV per atom above another structure of this formula, a measured one (COD 1520546) in space group P2_1/m.", "In r²SCAN+rVV10, a gap as narrow as this crystal's is often half the real one, or less."]}, "run_times": {"this_property": ["r²SCAN single point, 2 runs (8 atoms): 3 s (60 k-points) and 7 s (288 k-points) on 4 vCPUs (AMD EPYC).", "r²SCAN single point with band energies, 3 runs (8 atoms, 160 k-points): from 6 s (bands at 15 k-points) to 11 s (bands at 166 k-points) on 4 vCPUs (AMD EPYC), summing to 25 s.", "r²SCAN+SOC single point with band energies (8 atoms, 96 k-points, with a search for the band edges): 24 s on 16 vCPUs (AMD EPYC).", "Together these used 8.7 vCPU-minutes."]}}